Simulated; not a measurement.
{"formula": "SrInBi", "space_group": "Pnma", "property": "orbital make-up of the electronic states", "method": {"name": "r²SCAN+rVV10, with Löwdin's projections of the states", "program": "our DFT code", "known_error": "In our tests on 61 crystals, our DFT code and VASP agreed within 0.05 eV on a centre and 1 point on a share nine times in ten, but another choice of orbitals often changes a share by 10 to 60% of itself, and typically moves a centre by 0.1 eV, or by 0.3 for an early metal's d and 0.7 for a metal's p."}, "notes": ["Our DFT code projects the states on free atoms' orbitals, made orthogonal by Löwdin's method, and our own script averages over energy, so counts and shares are approximate.", "A shell's centre is the mean energy of the middle 80% of its filled states, over all its element's atoms, and its marks are the means around their 10% and 90% points. Its count includes its share of the bonds, so a formally empty shell has one too.", "Energies are from the Fermi level, and states are counted down to −17 eV. A shell may have gaps between its marks, so its centre is a mean and needn't be a level. Weight in a distant band can pull a mark far out, and the centre too.", "Densities of states are of both spins, and are converged to about 5%, except beside narrow peaks and in dips. Those at the Fermi level are averaged over about 0.1 eV, so beside a steep edge they take in its tail.", "The rest of the states lies in shells that aren't named, such as most elements' outer s, or in no orbital, as between the atoms. Most metals' empty p shells aren't projected on, so their neighbours' counts and shares take in part of that weight.", "The empty d shell of Sr is projected on for the shares, and not for the counts.", "The d shell of Sr is wide enough to take in part of the neighbours' states, so its weight at the Fermi level can be too high.", "These states are calculated without spin–orbit coupling, which would split Bi 6p and In 5p."], "caution": "The crystal's structure or ground state is in some doubt; see the notes after the results.", "structure": {"cell": {"a": 8.256, "b": 5.033, "c": 10.002}, "sites": [["Sr", "4c", 0.1431, 0.25, 0.1739], ["In", "4c", 0.4911, 0.25, 0.9328], ["Bi", "4c", 0.1426, 0.25, 0.835]], "relaxed_in": "r²SCAN+rVV10", "starting_structure": "a calculated one from the Alexandria database"}, "values": {"filled_shells": {"In 5s": {"electrons_per_atom": 1.2, "centre_eV": -6.15, "lower_mark_eV": -9.0, "upper_mark_eV": -2.6}, "In 5p": {"electrons_per_atom": 2.2, "centre_eV": null, "lower_mark_eV": null, "upper_mark_eV": -1.3}, "Bi 6s": {"electrons_per_atom": 1.7, "centre_eV": -11.11, "lower_mark_eV": -11.5, "upper_mark_eV": -8.4}, "Bi 6p": {"electrons_per_atom": 4.2, "centre_eV": -2.29, "lower_mark_eV": -4.5, "upper_mark_eV": -1.2}}, "states_at_the_fermi_level_per_eV_per_atom": 0.16, "mean_states_per_eV_per_atom_in_ranges_from_the_fermi_level": {"−1.5 to 0 eV": 0.26, "−0.3 to 0 eV": 0.11, "0 to 0.3 eV": 0.2, "0 to 1.5 eV": 0.47}, "shares_at_the_fermi_level_percent": {"In 5p": 32, "Bi 6p": 26, "Sr 4d": 20, "In 5s": 12, "Bi 6s": 4, "the rest": 7}, "states_at_the_fermi_level_per_eV_per_atom_of_its_element": {"Sr 4d": 0.094, "In 5s": 0.057, "In 5p": 0.15, "Bi 6s": 0.017, "Bi 6p": 0.12}}, "ground_state": {"method": "r²SCAN+rVV10", "program": "our DFT code", "energy_above_hull_meV_per_atom": 15, "magnetic_order": "none"}, "notes_on_the_results": {"notes": ["Part of In 5p lies far down, among the s bands, which pull its lower mark down to −9.0 eV, and can pull its centre too, which comes out at −3.36 eV, so neither is given as a value.", "Within 1.5 eV of the Fermi level the density of states, per eV and atom and averaged over about 0.1 eV, is highest (0.75) at the lower end of that range. Within 1.5 eV of the Fermi level it is lowest (0.11) at −0.20 eV.", "The remaining notes are on the crystal's structure and ground state.", "The ground state's bands, in r²SCAN+rVV10, touch or overlap only slightly, and that functional can close a real gap."]}, "run_times": {"this_property": ["Our DFT code, r²SCAN+rVV10 single point with density of states, 2 runs (12 atoms, 140 k-points, 728-point k-mesh for the density of states): 43 to 54 s each on 16 vCPUs (AMD EPYC).", "Of these, the runs added for the analysis of the shells (methods run: r²SCAN+rVV10) used 11 vCPU-minutes.", "Of these, the runs added for the analysis of the Fermi level (methods run: r²SCAN+rVV10) used 14 vCPU-minutes.", "A calculation may also rest on runs that weren't added for it."]}}